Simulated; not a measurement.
{"formula": "PuZr2N4", "space_group": "Cmcm", "property": "magnetic ground state among collinear orders", "method": {"name": "r²SCAN", "program": "dft", "known_error": "On compounds of Ce, Yb and the actinides in our tests, it told rightly whether a magnet has a net moment or is an antiferromagnet in 29 of 41, and gave moments to 30 of 43 that have no magnetic order."}, "notes": ["The moments are spins alone, and a site's is that within a sphere whose radius is about 0.4 of its atom's shortest bond.", "A label such as N2 counts that element's sites, in the structure's order.", "The values with spin–orbit coupling rest on a further run, with no atom moved and the spins started along c. All the others leave it out. A small change in an actinide's spin doesn't show that the coupling matters little.", "A partly filled 5f shell has several states in r²SCAN, and a calculation can end in one that is up to 0.1 eV per atom above the lowest, with another gap and another ranking of the magnetic orders. In our tests, r²SCAN's volumes for metals with moments on plutonium ran from 6% too small to 10% too large.", "The moments on plutonium are the spins alone, without the orbital moment, which opposes the spin and is usually as large or larger. The real moments on plutonium, and their order, may be quite different, and in many such metals they vanish.", "The fillings of the 5f orbitals in these states weren't compared, so some of the difference between them may not be a coupling of the spins.", "DFT can miss strong correlation in the 5f bands of plutonium, so the real states at the Fermi level may be quite different.", "r²SCAN can give a metal moments that are too large, or that the real one lacks, and can choose the wrong order."], "caution": "Some of these results are doubtful; see the notes after them.", "structure": {"cell": {"a": 3.225, "b": 10.655, "c": 10.561}, "sites": [["Pu", "4c", 0, 0.1096, 0.25], ["Zr", "8f", 0, 0.3665, 0.0678], ["N", "4a", 0, 0, 0], ["N", "4c", 0, 0.4658, 0.25], ["N", "8f", 0, 0.2679, 0.6162]], "relaxed_in": "r²SCAN", "starting_structure": "a calculated one from the Alexandria database"}, "values": {"magnetic_order": "antiferromagnetic", "kind_of_order_is_decided_in_this_method": true, "net_moment_μB_per_formula_unit": 0.0, "site_moments_μB": {"Pu": [3.54, -3.54], "N2": [0.11, -0.11], "N3": [0.07, -0.07, 0.04, -0.04]}, "with_spin_orbit": {"sizes_of_spin_moments_μB": {"Pu": 3.33}}, "without_it_on_the_same_k_points": {"sizes_of_spin_moments_μB": {"Pu": 3.53}}, "list_of_orders": [{"order": "the ground state's order (spins opposed in none of the Pu–Pu pairs at 3.22 Å, none at 5.56 Å and half at 5.78 Å)", "energy_meV_per_magnetic_atom": -49}, {"order": "spins opposed in none of the Pu–Pu pairs at 3.22 Å, all at 5.56 Å and half at 5.78 Å", "energy_meV_per_magnetic_atom": -45}, {"order": "spins opposed in half of the Pu–Pu pairs at 3.22 Å, 1/4 at 5.56 Å and all at 5.78 Å", "energy_meV_per_magnetic_atom": -30}, {"order": "spins opposed in half of the Pu–Pu pairs at 3.22 Å, 3/4 at 5.56 Å and none at 5.78 Å", "energy_meV_per_magnetic_atom": -29}, {"order": "parallel spins", "energy_meV_per_magnetic_atom": 0}]}, "ground_state": {"method": "r²SCAN", "program": "dft", "energy_above_hull_meV_per_atom": 0}, "notes_on_the_results": {"notes": ["By their coarse meshes of k-points, the list's energies can be several meV off.", "Spins are parallel out to 5.57 Å, and opposed in half of the Pu–Pu pairs at 5.77 Å and in half at 6.28 Å. The spins form (001) layers 5.3 Å apart, two up and two down. The pairs that N bridges at over 140° are Pu–N–Pu at 5.77 Å (180°), half opposed.", "This is the lowest state found from 11 collinear starts. The list's distances and energies, per Pu, are from rougher runs with fewer k-points, on the structure relaxed from parallel spins. With the two compared states relaxed and with the full k-points, this state lies 54 meV per Pu below parallel spins. The list leaves out further states, from −21 up.", "In its magnetic order, a distortion shifts atoms by up to 0.02 Å, which is averaged out in the structure that is given. Before that averaging, Pu has 8 N (2 at 2.23, 4 at 2.51 and 2 at 2.87 to 2.91 Å).", "The ground state's bands, in r²SCAN, touch or overlap only slightly, and that functional can close a real gap."]}}